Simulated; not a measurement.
{"step": "NH3* + F* → NH2* + HF*", "face": "TiN(100)", "about": "Part of a network of reactions for the thermal atomic layer deposition of TiN on itself. The slab was cut from the crystal at rev-vdW-DF2's lattice (a = 4.230 Å), and is 6.4 Å thick, with its lowest 50% of atoms held and N and Ti outermost. In rev-vdW-DF2 it had the lowest surface energy of 6 endings with the film's own formula, of 6 low-index faces that aren't polar, each in its smallest cell. In rev-vdW-DF2's tests of this slab with Cl, CO and an adatom, a finer k-mesh than the energies' moved an energy of adsorption by up to 0.03 eV (1.4%), a wider cell (where the site was the same) by 0.010 eV (0.5%), and more held layers by 0.12 eV (6.2%), where the percentages are of those energies' mean size. Its low work function can bring the program's warning of density in the vacuum, but 7.5 Å more vacuum moved the energies of NH₃, NH₂ and Br by under 0.001 eV (0.1% of their binding). Vibrations are taken on a rigid slab, so by the reduced mass the stretch of a bond to one of its N, other than H's, can be a quarter or more too low.", "method": "Plane-wave PAW DFT in our DFT code. rev-vdW-DF2 made the structures and vibrations, from starts that learned potentials proposed, and r²SCAN+rVV10, optB88-vdW and RPBE are single points on those structures. optB88-vdW is close kin to rev-vdW-DF2, so their agreement shows little, and RPBE has no dispersion, so it binds large fragments too weakly. A star marks what is adsorbed. Each fragment is alone in its cell on a clean face, where a film that grows is crowded and rough. Energies are electronic, with no zero-point energy unless they say so. The slab is Ti48N48, with its lowest 48 atoms held, in a cell of 1.07 nm² by 22.5 Å, with a dipole correction. Its k-mesh is 2×2 shifted for structures and 3×3 for energies, which are extrapolated from a Gaussian smearing of 0.2 eV. Each energy had a search for lower electronic states. rev-vdW-DF2's also tested for a magnet, and the other methods have spin only where it found one. Wavenumbers are with the slab held still, so by the reduced mass the stretch of a bond to one of its atoms is too low, by up to about half where that atom is much the lighter. Reactants and products are each at their lowest found, and apart, from runs that aren't among those timed here. Atoms count as bonded within 1.22 times the sum of their covalent radii plus 0.1 Å, and hollows of different stacking aren't told apart.", "search": "The learned potential PET-MAD began 18 scans and 40 guesses with the bonds half made, and refined the lowest, which it also tried at 24 other places. Another learned potential climbed from 32 copies of the lowest tops. DFT tried 3 of the lowest paths, and a lower one may exist. Moves between sites and conformers are taken to be faster than the step. One calculator jumped between all these structures, which is the likely cause of any warning on its trajectory's energy.", "known_errors": ["Against 15 barriers of small molecules on Ru, Rh, Ir and NiAl, derived from measurements (three are those of functionals that match molecular beams, one of them RPBE), the mean absolute error was 0.41 eV (46% of the mean size) in rev-vdW-DF2, 0.50 (55%) in r²SCAN+rVV10, 0.35 (39%) in optB88-vdW and 0.16 (18%) in RPBE. On average rev-vdW-DF2 put the 7 from the gas 0.56 eV (77%) too low, the 5 splittings on the surface 0.29 eV (31%) too low and the 3 recombinations 0.28 eV (22%) too high. In rev-vdW-DF2, 29 differences between them of over 0.2 eV (0.87 on average) were 58% off, and 86% had the right sign. So rev-vdW-DF2 missed our pass mark (0.2 eV and 25%, with differences under 50% off and 85% right in sign). RPBE met it. Trends between faces are barely tested. No measured case had a halogen, a precursor or a large ligand, or was on Mo or a silicide.", "A random 162 steps were searched again on PET-MAD alone, about three times as hard and from another seed. In rev-vdW-DF2 its top was over 0.1 eV lower (about 14% of a typical barrier) in 24, and that much higher in 11. Only 10 of the lower ones were converged saddles that lead to the products, and those were at most 0.5 eV lower.", "As a test of the program alone, VASP made r²SCAN+rVV10 single points on the same structures for 1099 steps of smaller fragments without spin. Its barriers differed from our DFT code's by a mean 0.004 eV (0.6% of their mean size), and by at most 0.03."], "outcome": "The top is a saddle that was converged on DFT's forces, with a negative curvature along its mode. DFT relaxations from its two sides gave the structures before and after it. Those could stop at 0.05 eV/Å, so either may be a shelf and no true minimum.", "top_above_the_reactants_eV": {"r²SCAN+rVV10": 1.87, "optB88-vdW": 1.83, "RPBE": 1.77}, "rates": {"about": "By transition-state theory, at kT/h over the highest in free energy of the top and the two sides, with no tunnelling, diffusion or count of equivalent paths. Where two fragments meet, a constant is per site, and is to be multiplied by both coverages. The adsorbate's atoms vibrate harmonically on a rigid slab, with imaginary modes and those under 50 cm⁻¹ raised to that, which understates the entropy of what is loosely bound.", "°C": [200, 300, 400], "forward": {"rev-vdW-DF2_zero_point_change_to_the_top_eV": -0.13, "rev-vdW-DF2_prefactor_over_the_top_at_300_°C_per_s": "1.2e+13", "log10_rate_constant_per_s": {"rev-vdW-DF2": [-4.9, -1.7, 0.6], "r²SCAN+rVV10": [-5.6, -2.2, 0.1], "optB88-vdW": [-5.1, -1.8, 0.5], "RPBE": [-4.4, -1.3, 0.9], "range": [1.2, 0.9, 0.8], "range_without_RPBE": [0.7, 0.5, 0.5]}}}, "in_rev-vdW-DF2": {"apart": {"NH3*": "N to 1 Ti", "F*": "F to 1 Ti", "NH2*": "N to 1 Ti"}, "along_the_path": {"before": {"eV_against_the_top_on_the_structures_mesh": -1.94, "parting_N1–H4_Å": 1.03, "forming_H4–F5_Å": 2.99, "bonded": "N to 1 Ti; F to 1 Ti"}, "top": {"eV_against_the_top_on_the_structures_mesh": 0.0, "parting_N1–H4_Å": 3.71, "forming_H4–F5_Å": 0.95, "bonded": "N to 1 Ti; F to 1 Ti"}, "after": {"eV_against_the_top_on_the_structures_mesh": -0.19, "parting_N1–H4_Å": 4.54, "forming_H4–F5_Å": 1.04, "bonded": "N to 1 Ti; F to 1 Ti"}}, "at_the_top": {"bonds_to_the_slab_Å": {"N1–Ti(s)": [1.96], "F5–Ti(s)": [2.39]}, "own_bonds_Å": {"N1–H2": 1.02, "N1–H3": 1.02, "H4–F5": 0.95}, "bader_charge_e": -0.58, "bader_charges_e": {"N1": -1.19, "H2": 0.33, "H3": 0.33, "H4": 0.69, "F5": -0.73}, "work_function_eV": {"clean": 3.17, "with_it": 3.19}, "d_band_centre_of_the_bonded_atoms_when_clean_eV": 0.79, "largest_move_of_a_slab_atom_Å": 0.33, "wavenumbers_cm-1": "296i 104 113 123 161 163 252 363 447 504 506 1471 3401 3498 3667", "structure_Å": "N1 0.00 0.00 2.14; H2 -0.14 0.81 2.74; H3 0.06 -0.84 2.72; H4 3.70 -0.15 2.25; F5 4.06 0.72 2.26; Ti(s) -0.02 0.03 0.18; Ti(s) 4.14 0.88 -0.12"}}, "notes": ["HF* has no energy, as it relaxed to F* + H*."], "doubts": ["Some of these results are doubtful; see the notes after them."], "notes_on_the_results": {"doubts": ["No minimum was found for HF on this face, so the barrier leaves out the products. With HF as a gas they lie 2.16 eV above the reactants in rev-vdW-DF2, and 0.35 eV above this top, so freeing it takes at least that much more.", "The minimum just before the top, with the reactants side by side, lies 0.12 eV below them apart, so the barrier from there is that much higher."]}, "run_times": ["a search for a fragment's poses with the learned potential PET-MAD (100 atoms): 111 s on 16 vCPUs (Intel Xeon).", "a search for a step's saddles with the learned potential PET-MAD (101 atoms): 1,485 s on 16 vCPUs (Intel Xeon).", "rev-vdW-DF2 search for a saddle and its ends in our DFT code, with the learned potential PET-MAD choosing the steps, 2 runs (101 atoms): 401 to 1,379 s each on 16 vCPUs (AMD EPYC).", "rev-vdW-DF2 relaxation of a slab in our DFT code (96 atoms): 72 s on 16 vCPUs (Intel Xeon).", "rev-vdW-DF2 single point on a slab in our DFT code, with a search for lower electronic states, 3 runs (96 to 101 atoms): 50 to 848 s each on 16 vCPUs (AMD EPYC, Intel Xeon).", "r²SCAN+rVV10 single point on a slab in our DFT code, with a search for lower electronic states, 2 runs (96 to 101 atoms): 131 to 202 s each on 16 vCPUs (AMD EPYC).", "optB88-vdW single point on a slab in our DFT code, with a search for lower electronic states, 2 runs (96 to 101 atoms): 48 to 105 s each on 16 vCPUs (AMD EPYC, Intel Xeon).", "RPBE single point on a slab in our DFT code, with a search for lower electronic states, 2 runs (96 to 101 atoms): 47 to 144 s each on 16 vCPUs (Intel Xeon).", "searches for saddles and their ends with a learned potential, and not DFT (101 atoms): 22 s on one shared H100.", "rev-vdW-DF2 force constants of an adsorbate by finite differences in our DFT code (101 atoms): 538 s on 16 vCPUs (Intel Xeon)."]}